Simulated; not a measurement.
{"formula": "BN", "space_group": "F-43m", "property": "the elastic constants, and the bulk, shear and Young's moduli", "method": {"name": "small strains, starting from the crystal as relaxed in BLYP", "program": "our DFT code", "run_in": "BLYP", "as_run": ["Our DFT code strained the relaxed crystal, in BLYP."], "in_general": "The cell is strained slightly along each independent direction, its atoms are relaxed, and the elastic constants are read from the stresses, in the ground state's own method and magnetic order. The moduli are Hill's means for a dense polycrystal at 0 K. They say how a perfect crystal gives at first, and nothing of when it yields or breaks. Our DFT code, VASP or ABINIT gives the forces and stresses, and our own scripts fit the constants to them. Outside our DFT code they also relax the atoms, and they correct VASP's stress for its cutoff."}, "notes": ["Our DFT code strained the relaxed crystal, in BLYP."], "structure": {"cell": {"a": 3.647}, "sites": [["B", "4a", 0, 0, 0], ["N", "4c", 0.25, 0.25, 0.25]], "relaxed_in": "BLYP", "starting_structure": "a measured one from the Crystallography Open Database"}, "values": {"bulk_modulus_in_GPa": 355, "shear_modulus_in_GPa": 374, "Young's_modulus_in_GPa": 830}, "notes_on_the_results": {"notes": ["Elastic constants in GPa (atoms relaxed under strains of about 1%): C₁₁ = 769, C₁₂ = 148, C₄₄ = 423.", "A polycrystal, by Hill's mean: bulk modulus 355 GPa, shear modulus 374 GPa, Young's modulus 830 GPa, Poisson's ratio 0.11."]}, "run_times": {"this_calculation": ["Our DFT code, BLYP relaxation in a fixed cell for the elastic constants, 2 runs (2 atoms, 11×11×11 k-mesh): 2 s (1 step) and 3 s (3 steps) on 4 vCPUs (Intel Xeon)."]}}